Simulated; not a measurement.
{"formula": "LuCoO3", "space_group": "Pnma", "property": "spin–orbit splittings at the band edges", "method": {"name": "r²SCAN with spin–orbit coupling", "program": "dft", "known_error": "In our tests on 11 semiconductors with no atom heavier than tellurium, r²SCAN's split-off energies were typically 5% under the measured ones (in Carrier and Wei, arXiv:cond-mat/0403409), while its gaps are usually too narrow, and its spin splittings have had only one test against measurement (Sakano et al., arXiv:1205.3005)."}, "notes": ["The bands, and so the gap, were made self-consistent with spin–orbit coupling, with no atom moved.", "The crystal has an inversion, which with time reversal keeps every level twofold, so no band's spins are split.", "r²SCAN puts lutetium's filled 4f level too high, so it may form the valence top here or mix into it, where a real crystal's doesn't.", "Coordinates of k are in the reciprocal axes of the conventional cell.", "The remaining notes are on the crystal's structure and ground state.", "A real form can lie above another if it is made at high pressure or temperature. DFT can also misrank two forms, as r²SCAN puts rutile above anatase, and hcp Co above bcc.", "In a compound of low-spin Fe, Co or Ni without moments, the gap in r²SCAN+U can be too wide as well as too narrow."], "caution": "The crystal's structure or ground state is in some doubt; see the notes after the results.", "structure": {"cell": {"a": 5.397, "b": 7.287, "c": 5.059}, "sites": [["Lu", "4c", 0.0752, 0.25, 0.4783], ["Co", "4a", 0, 0, 0], ["O", "4c", 0.4664, 0.25, 0.6087], ["O", "8d", 0.1966, 0.5538, 0.6899]], "relaxed_in": "r²SCAN+U (U = 2.3 eV on Co)", "starting_structure": "a measured one from the Crystallography Open Database"}, "values": {"r²SCAN_gap_without_the_coupling_eV": 1.15, "r²SCAN_gap_with_the_coupling_eV": 1.13, "valence_top_at": "zone-boundary point k = (0.5, 0, 0.5)", "conduction_bottom_at": "Γ", "valence_spin_splitting_meV": 0, "valence_spin_splitting_coefficient_α_eV_Å": 0, "conduction_spin_splitting_meV": 0, "conduction_spin_splitting_coefficient_α_eV_Å": 0}, "ground_state": {"method": "r²SCAN+U", "program": "dft", "energy_above_hull_meV_per_atom": 24, "magnetic_order": "none"}, "notes_on_the_results": {"notes": ["Without the coupling, the conduction edge at Γ has three levels within 207 meV. With it, the second pair of levels there lies 12 meV higher than the first, and the third 210 meV higher. The closest fit to one threefold level has a split-off energy of 15 meV. That doesn't count as a value, since unrelated levels can fit so small an energy by chance.", "Without the coupling, the valence edge isn't a threefold level that lies clear of the other bands, so it gets no split-off energy.", "The remaining notes are on the crystal's structure and ground state.", "The crystal lies 24 meV per atom above another structure of this formula, one from our own calculations in space group P2_1/m."]}, "run_times": {"this_property": ["r²SCAN single point, 2 runs (20 atoms): 12 s (54 k-points) and 22 s (200 k-points) on 4 vCPUs (AMD EPYC).", "r²SCAN single point with band energies (20 atoms, 54 k-points, bands at 81 k-points): 11 s on 16 vCPUs (AMD EPYC).", "r²SCAN single point with band energies (20 atoms, 54 k-points, bands at 42 k-points): 18 s on 4 vCPUs (AMD EPYC).", "r²SCAN+SOC single point with band energies (20 atoms, 54 k-points, with a search for the band edges over many further k-points): 13 s on 16 vCPUs (AMD EPYC).", "Together these used 9.9 vCPU-minutes."]}}